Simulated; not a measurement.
{"formula": "InNbO4", "space_group": "P2/c", "property": "point defect", "of": {"defect": "interstitial O"}, "method": {"name": "r²SCAN supercell at one k-point, searched from several starting structures in PBEsol, corrected for its size, and set against HSE06's band edges, with the energies of the states that are stable or nearly so from a larger supercell of 240 atoms", "program": "VASP 6.6.1, with our DFT code for the band edges and the permittivity, and pydefect 0.10.1 for the correction", "known_error": "This sort of defect wasn't checked systematically, but donors' levels deeper than 0.1 eV were 0.4 eV from measured ones on average, and anion vacancies' 0.6 eV; formation energies were 0.5 eV off for Schottky and Frenkel pairs, nearly all in halides, and a like calculation of neutral oxygen vacancies was 0.8 eV off; those tests had no larger supercell."}, "notes": ["Charges from +4 to −2 were calculated, in a supercell of 96 atoms whose images lie 11.3 Å apart. There, at one mean-value k-point, away from Γ, VASP relaxed 42 defect structures with PBEsol, and then, with r²SCAN, the best at each charge that the defect held. A relaxation stops, often at its first step in the second functional, once it is predicted to gain under 4 meV more in the first or 8 meV in the second, and that gain is counted. One that runs out of steps may have up to 50 meV left. The size correction (after Kumagai and Oba) uses a static permittivity of 16 to 26 by axis.", "Each charge's spin was chosen at a k-point that splits degenerate levels, and in PBEsol unless another came close there, so a higher one may be the true one. Only its likeliest places were calculated, so a lower one may have been missed. Only the nearest neighbours are listed, so longer bonds may be left out. In such a compound of Nb, HSE06's gap may be too wide as well as too narrow, and the levels' depths err with it. The edges' error also passes into the formation energies of charged states, and of those with a shallow or localised carrier.", "The remaining notes are on the crystal's structure and ground state.", "In a wide-gap oxide of Ti, V, Nb, Ta, Mo or W, the gap in r²SCAN is typically 0 to 15% below the measured edge of absorption, by our tests."], "caution": "Some of these results are doubtful; see the notes after them.", "values": {"host_band_gap_eV": 4.8, "stable_charges": [2, 1, 0, -2], "further_charges_may_be_stable": true, "transition_levels": [{"charges": "+2/+1", "above_valence_band_eV": 0.95, "below_conduction_band_eV": 3.85}, {"charges": "+1/0", "above_valence_band_eV": 1.29, "below_conduction_band_eV": 3.51}, {"charges": "0/-2", "above_valence_band_eV": 2.69, "below_conduction_band_eV": 2.12}], "formation_energy_with_fermi_level_at_valence_band_top_eV": {"+2": 0.63, "+1": 1.58, "0": 2.88, "-1": 5.86, "-2": 8.25}, "formation_energy_with_fermi_level_in_mid_gap_eV": 2.88, "growth_for_these_energies": {"favours_the_defect": "most", "chemical_potentials_from_elements_at_0_K_eV": {"O": -1.1}, "in_equilibrium_with": ["O₂ gas at 1000 K and 1 bar"]}, "opposite_growth": {"chemical_potentials_from_elements_at_0_K_eV": {"O": -3.3}, "in_equilibrium_with": ["elemental In", "solid Nb₂O₅ from the Materials Project"], "adds_to_formation_energy_eV": 2.2}, "unpaired_electrons": {"+2": 0, "+1": 1, "0": 0, "-2": 0}, "capture_of_a_carrier": {"charge_before": -1, "captures": "electron", "zero_phonon_line_eV": 2.41, "relaxation_energy_eV": 1.52, "mean_phonon_energy_meV": 67, "huang_rhys_factor": 22.7, "classical_barrier_to_nonradiative_capture_eV": 0.13, "emission_peak_if_radiative_eV": 0.88, "emission_width_at_300_K_eV": 0.81}}, "structure": {"cell": {"a": 4.858, "b": 5.798, "c": 5.153, "beta": 91.02}, "sites": [["In", "2e", 0, 0.1811, 0.25], ["Nb", "2f", 0.5, 0.6782, 0.25], ["O", "4g", 0.2403, 0.1188, 0.5985], ["O", "4g", 0.2851, 0.3974, 0.0615]], "relaxed_in": "r²SCAN", "starting_structure": "a measured one from the Crystallography Open Database"}, "ground_state": {"method": "r²SCAN", "program": "our DFT code", "energy_above_hull_meV_per_atom": 0, "magnetic_order": "none"}, "notes_on_the_results": {"notes": ["Aligned by the mean electrostatic potential, HSE06's valence-band top lies 0.73 eV below r²SCAN's, and its conduction-band bottom 0.35 eV above r²SCAN's, whose gap is 3.73 eV with the supercell's settings. Unless it is said below, a deep level stays put while those edges move, so its depth changes by that edge's shift.", "With r²SCAN, VASP also relaxed the states that are stable or nearly so in a larger supercell, of 240 atoms whose images lie 15.5 Å apart, and corrected them likewise. That changed their energies by +0.05 eV at +4, +0.07 eV at +3, 0.00 eV at +2, −0.02 eV at +1, 0.00 eV at 0, −0.02 eV at −1 and −0.01 eV at −2. The results include those changes, while the structures, the relaxation that follows a capture and any other state's energy are the first cell's. Counting from the valence-band top, the first cell alone gave (+4/+3) at 0.79 eV; (+3/+2) at 0.86 eV; (+2/+1) at 0.98 eV; (+1/0) at 1.27 eV; (0/−2) at 2.70 eV. Not all of that is settled.", "The level (0/−2) takes more than one electron at once (negative U), and there the charge −1 lies 0.29 eV higher.", "At a charge of −2, it has 2 Nb at 2.12 Å, 4 O at 2.22 to 2.50 Å and 2 In at 2.25 to 2.39 Å, and one O atom has moved 0.8 Å away from it. At a charge of 0, it has 1 O at 1.51 Å. At a charge of +1, with one unpaired electron and 79% of the atoms' spin on three O, it has 1 O at 1.41 Å. At a charge of +2, it has 2 O at 1.46 to 1.51 Å. At a charge of +4, it has 2 O at 1.47 Å, and one O atom has moved 0.9 Å away from it.", "From its element at 0 K, whatever else that would form, it costs 1.10 eV less.", "At a charge of −1 the defect can capture an electron from the conduction-band bottom, which frees 2.41 eV. The atoms then move, by 3.1 amu^½ Å in mass-weighted distance, and give 1.52 eV to phonons, so the emission peaks at 0.88 eV. Of that relaxation, 0.32 eV is the correction for the cell's size, mostly for the ions' polarisation beyond it. The motion and its forces are only those within the cell. By the forces that set off that motion, the phonons' mean energy is 67 meV, and so the Huang–Rhys factor is 23. That makes the band 0.75 eV wide at half its height in the cold, and 0.81 eV at 300 K. The two states' parabolas cross 0.13 eV up, which is the classical barrier to capture without light. Any error in HSE06's gap passes into these energies. This capture is at the level (−1/−2), 2.40 eV above the valence-band top and 2.41 eV below the conduction-band bottom. That isn't among the levels above, since the state at a charge of −1 misses being stable by 0.29 eV where it comes nearest. In that state, with one unpaired electron and 81% of the atoms' spin on two O, it has 2 O at 1.97 to 2.33 Å, 2 Nb at 2.13 to 2.17 Å and 1 In at 2.33 Å, and one O atom has moved 0.8 Å away from it. Stiff modes rule the phonons' mean energy, so the Huang–Rhys factor is a lower bound. The electron is taken from its band's edge, though by this method it first traps itself in this crystal, by 0.21 eV, which would lower the zero-phonon line by as much. In our tests in GaN, this method's emission peaks were 0.15 to 0.9 eV too low.", "At a charge of +4, but for the move of the valence-band top to HSE06's, holes are bound hardly more deeply than in the perfect crystal, if at all, and may lie on the host. So that charge isn't counted. Whether a charge more positive than +2 is stable isn't known, since that turns on an energy that this method can't give.", "These numbers aren't settled, and are only for information. With the Fermi level at the valence-band top, the formation energy came out at −0.97 eV at a charge of +4 and −0.16 eV at +3. Counted from the valence-band top, the runs put the level (+4/+2) at 0.80 eV.", "O₂ is taken as no richer than at 1000 K and 1 bar, and all else is at 0 K. With the Fermi level less than 0.68 eV below the conduction-band bottom its energy is below zero, so it would form until it had pushed the Fermi level back."]}, "run_times": {"this_property": ["Our DFT code, r²SCAN single point (12 atoms, 72 k-points): 4 s on 4 vCPUs (AMD EPYC 9R45).", "Our DFT code, HSE06 single point with band energies (12 atoms, 36 k-points, bands at 12 k-points): 70 s on 16 vCPUs (AMD EPYC).", "Our DFT code, r²SCAN single point with band energies (12 atoms, 128 k-points, bands at 4 k-points): 10 s on 4 vCPUs (AMD EPYC).", "Our DFT code, r²SCAN DFPT Γ-point phonons, permittivity and Born charges with their ground state (12 atoms, 72 k-points, further k-points of its own for the field's response): 79 s on 4 vCPUs (Intel Xeon Platinum 8375C).", "pydefect, finite-size charge corrections, 54 runs: 2 to 4 s each on 4 vCPUs, summing to 2.6 min.", "Its runs, timed or not, include those on the perfect crystal, and any on an element, but not those behind its hull of competing phases."]}}